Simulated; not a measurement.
{"formula": "AgAuZn2", "space_group": "Fm-3m", "property": "Seebeck coefficient against doping and temperature", "of": {"carriers": "holes"}, "method": {"name": "Boltzmann equation at a constant relaxation time, on r²SCAN's bands with spin–orbit coupling", "program": "The DFT code and BoltzTraP2 26.3.1", "known_error": "In our tests on six undoped semimetals at 300 K, it had the wrong sign in four, and missed the measured coefficients by 9 to 177 μV/K. In later tests with the DFT code on ScAs and WSi₂, whose bands overlap by over 1 eV, it had the right signs, and missed their small coefficients by up to 7 μV/K. Our only test on a doped crystal whose bands overlap by over 0.1 eV in r²SCAN was Cu₃SbSe₄, which is really a semiconductor, and there it missed measured coefficients by up to 340 μV/K."}, "notes": ["Each mass is that of one parabolic band with as many holes and the same conductivity or Seebeck coefficient. Those are of the holes alone, and count the undoped crystal's own among them. The Seebeck mass is null where no such band was found.", "While one sign of carrier conducts, the coefficient depends on how the relaxation time changes with energy, and not on its length. The second set of values has scattering in proportion to the density of states, which in doped crystals missed measurements by more, nearly always falling short, and sometimes had the wrong sign. Among undoped semimetals it had the measured sign in CoSi, NbP, NbAs, TaAs and ScAs, but on r²SCAN's bands not in Fe₂VAl.", "Doping only moves the Fermi level in the static crystal's bands, which is crude at 10²¹ per cm³. Phonon drag and polarons are left out, and whether the crystal can be so doped or so heated isn't calculated."], "caution": "Some of these results are doubtful; see the notes after them.", "structure": {"cell": {"a": 6.283}, "sites": [["Ag", "4a", 0, 0, 0], ["Au", "4b", 0.5, 0.5, 0.5], ["Zn", "8c", 0.25, 0.25, 0.25]], "relaxed_in": "r²SCAN", "starting_structure": "a measured one from the Crystallography Open Database"}, "values": {"seebeck_coefficient_microvolt_per_K": null}, "ground_state": {"method": "r²SCAN", "program": "dft", "energy_above_hull_meV_per_atom": 0, "magnetic_order": "none"}, "notes_on_the_results": {"notes": ["The interpolation misses further points by about 13 meV, which is more than our check allows. So the figures are only a guide, and aren't counted as this crystal's values.", "The undoped crystal's own electrons and holes change the coefficient by 10 μV/K or more up to 10²¹ per cm³ at 300 K, up to 10²¹ at 600 K and up to 10²¹ at 900 K, and the second set's often at heavier doping and lower temperature too. Those values hang on the overlap, and on giving electrons and holes the same relaxation time. r²SCAN can close a real gap.", "The bands have an overlap of 5.21 eV, against an overlap of 6.17 eV without spin–orbit coupling. A narrow gap or an overlap can change much with the method, and these results with it.", "Within 0.3 eV of their top, the valence bands have maxima at Γ (one valley).", "BoltzTraP2 interpolated the bands from 706 k-points that symmetry leaves distinct, and misses further points in and around the overlap by about 13 meV.", "If the real crystal has a gap, even HSE06 may leave it too narrow or closed, since the structure was relaxed without one, which can move the bonds that set it.", "The undoped values hang on the overlap, and the coefficient above all on the assumption that electrons and holes have the same relaxation time. At 900 K the two sets disagree even in its sign, so the bands alone don't settle it.", "The highest power factor is sought among the dopings of 10¹⁷ to 10²¹ per cm³ that give the coefficient the carriers' own sign, and leave the Fermi level within 0.5 eV of the overlap. At 300, 600 and 900 K it is still rising at one of those limits. At 300, 600 and 900 K its coefficient is under 100 μV/K in size, so the carriers' own conduction of heat would leave a poor thermoelectric.", "The remaining notes are on the crystal's structure and ground state.", "Learned potentials relaxed some other structures of this formula and put them higher, and DFT didn't calculate them, so one may still be lower."]}, "run_times": {"this_property": ["r²SCAN+SOC single point with band energies (4 atoms, 1,024 k-points, bands at 35 k-points): 15 s on 4 vCPUs (AMD EPYC).", "r²SCAN+SOC single point with band energies, 3 runs (4 atoms, 1,024 k-points): from 12 s (bands at 254 k-points) to 14 s (bands at 257 k-points) on 16 vCPUs (AMD EPYC), summing to 39 s.", "BoltzTraP2, band interpolation and Boltzmann transport (4 atoms, 7 bands, 706 irreducible k-points): 47 s on 4 vCPUs (AMD EPYC).", "BoltzTraP2, band interpolation and search for valleys (4 atoms, 7 bands, 706 irreducible k-points): 38 s on 4 vCPUs (AMD EPYC).", "Together these used 17 vCPU-minutes."]}}